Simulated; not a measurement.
{"formula": "Sc6IrSb2", "space_group": "P-62m", "property": "Mössbauer parameters", "of": {"nucleus": "193Ir"}, "method": {"name": "r²SCAN", "program": "dft", "known_error": "These runs use the DFT code's usual PAW data, as the ground state did."}, "notes": ["The hyperfine field rests on the calculated magnetic order, leaves out its orbital and dipolar parts, which can be as large, and isn't given as a value. It has hardly been tested at this nucleus, and may be several times off.", "Spin–orbit coupling is left out, which can move the gradients at and beside Ir and Sb. In our tests it moved some heavy elements' by next to nothing, and Bi's in Bi₂Se₃ by over half.", "The gradients are those of the magnetic state, whose order, uneven filling of the orbitals or slight distortion can give a site a gradient or an asymmetry that the structure's symmetry forbids."], "caution": "The crystal's structure or ground state is in some doubt; see the notes after the results.", "values": {"sites": {"Ir": {"isomer_shift_mm_per_s": 2.51, "quadrupole_splitting_mm_per_s": 3.25, "Vzz_1e21_V_per_m2": 21.1, "asymmetry": 0, "Vzz_axis": "along c", "contact_hyperfine_field_T": null}}}, "structure": {"cell": {"a": 7.682, "c": 3.946}, "sites": [["Sc", "3f", 0.3928, 0, 0], ["Sc", "3g", 0.7611, 0, 0.5], ["Ir", "1a", 0, 0, 0], ["Sb", "2d", "1/3", "2/3", 0.5]], "relaxed_in": "r²SCAN", "starting_structure": "a calculated one, made by putting other elements into a structure from the Materials Project or the Crystallography Open Database and relaxing it with the learned potential PET-OMat"}, "ground_state": {"method": "r²SCAN", "program": "dft", "energy_above_hull_meV_per_atom": 5, "magnetic_order": "ferromagnetic", "kind_of_order_is_decided_in_this_method": false}, "notes_on_the_results": {"notes": ["The parameters are for atoms at rest. Velocities are for the γ ray of 73 keV. The splitting has the sign of eQVzz, for the ground level's tabulated quadrupole moment Q of +751 mb (Stone, IAEA, INDC(NDS)-0833, 2021).", "At Ir the calculation gives a contact hyperfine field of −13.1 T, counted as positive along the crystal's net spin moment.", "By Löwdin's projections in the DFT code, Ir's d orbitals hold 8.09 electrons, and dxy + dx²−y² − (dxz + dyz)/2 − dz² is 0.00, with z along the axis of Vzz. These counts move charge from anions to cations, so they compare only between sites with like neighbours, and to about 0.03 electron. A positive imbalance makes Vzz more positive, but uneven p orbitals, which aren't counted, often outweigh it.", "The isomer shift is against Ir metal, from the density at the nucleus by a straight line that is fitted to the measured shifts of 7 sites. So few sites make the known error itself unsure, and five of them are complex ions, which we calculated in salts of our own choice.", "The remaining notes are on the crystal's structure and ground state.", "The magnetic order is undecided, since the lowest states are too close to rank with confidence. DFT often gives a metal weak moments that the real one lacks, so this one's may not be real."]}, "run_times": {"this_property": ["r²SCAN single point with electric field gradients (9 atoms, 2,541 k-points, spin-polarised): 4.2 min on 16 vCPUs (Intel Xeon).", "r²SCAN single point with electric field gradients on a coarser k-mesh as a check (9 atoms, 1,296 k-points, spin-polarised): 3.2 min on 4 vCPUs (Intel Xeon).", "r²SCAN single point (9 atoms, 624 k-points, spin-polarised): 3.0 min on 4 vCPUs (AMD EPYC).", "Together these used 92 vCPU-minutes."]}}